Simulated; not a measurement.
{"formula": "Rb2MoO2F4", "space_group": "Ama2", "property": "point defect", "of": {"defect": "Cl on O's site"}, "method": {"name": "r²SCAN supercell at one k-point, searched from several starting structures in PBEsol, corrected for its size, and set against HSE06's band edges", "program": "VASP 6.6.1, with our DFT code for the band edges and the permittivity, and pydefect 0.10.1 for the correction"}, "notes": ["Charges from +1 to −1 were calculated, in a supercell of 72 atoms whose images lie 10.4 Å apart. There, at one mean-value k-point, away from Γ, VASP relaxed ten defect structures with PBEsol, and then, with r²SCAN, the best at each charge that the defect held. A relaxation stops, often at its first step in the second functional, once it is predicted to gain under 4 meV more in the first or 8 meV in the second, and that gain is counted. One that runs out of steps may have up to 50 meV left. The size correction (after Kumagai and Oba) uses a static permittivity of 6.1 to 7.8 by axis.", "Only the nearest neighbours are listed, so longer bonds may be left out.", "The remaining notes are on the crystal's structure and ground state.", "In a wide-gap oxide of Ti, V, Nb, Ta, Mo or W, the gap in r²SCAN is typically 0 to 15% below the measured edge of absorption, by our tests."], "caution": "Some of these results are doubtful; see the notes after them.", "structure": {"cell": {"a": 7.06, "b": 14.106, "c": 6.044}, "sites": [["Rb", "4b", 0.25, 0.0475, 0], ["Rb", "4b", 0.25, 0.2282, 0.4877], ["Mo", "4b", 0.25, 0.385, 0.0106], ["O", "8c", 0.0619, 0.3839, 0.1918], ["F", "4b", 0.25, 0.018, 0.458], ["F", "4b", 0.25, 0.2475, 0.974], ["F", "8c", 0.0694, 0.378, 0.7449]], "relaxed_in": "r²SCAN", "starting_structure": "a calculated one from the Materials Project"}, "values": {"stable_charges": null, "transition_levels": null, "formation_energy_with_fermi_level_at_valence_band_top_eV": null, "formation_energy_with_fermi_level_in_mid_gap_eV": null}, "ground_state": {"method": "r²SCAN", "program": "our DFT code", "energy_above_hull_meV_per_atom": 0, "magnetic_order": "none"}, "notes_on_the_results": {"notes": ["The band edges are HSE06's, by our DFT code, 5.1 eV apart. Aligned by the mean electrostatic potential, HSE06's valence-band top lies 0.81 eV below r²SCAN's, and its conduction-band bottom 0.44 eV above r²SCAN's, whose gap is 3.86 eV with the supercell's settings. Unless it is said below, a deep level stays put while those edges move, so its depth changes by that edge's shift.", "The defect's levels aren't settled, since at a charge of −1 a run didn't finish or didn't settle.", "The study goes on without counting those runs of the defect, so none of the numbers below is settled. That leaves no calculated state at a charge of −1, though one there may be stable. It may lie far lower, so any formation energy below may be far too high, and any charge beyond those that were calculated is a guess. As the Fermi level rises through the gap, the defect's charge goes from +1 to 0. (+1/0) lies 2.55 eV above the valence-band top and 2.57 eV below the conduction-band bottom. A missing state could only deepen the donor level.", "At a charge of +1, it has 1 Mo at 2.28 Å and 3 Rb at 3.15 to 3.22 Å, where O had 1 Mo at 1.72 Å and 3 Rb at 2.98 to 3.13 Å. At a charge of 0, with one unpaired electron and 81% of the atoms' spin on one Mo, it has 1 Mo at 2.35 Å and 4 Rb at 3.06 to 3.20 Å, where O had 1 Mo at 1.72 Å and 4 Rb at 2.98 to 3.25 Å, and lies 0.3 Å off the site.", "Formation energy, not settled: 0.46 eV with the Fermi level in mid-gap (−2.08 eV at the valence-band top and 0.46 eV at the conduction-band bottom), under the conditions of growth that favour the defect most, with chemical potentials, counted from the elements at 0 K, of −1.20 eV for Cl and −2.23 eV for O, in equilibrium with Cl₂ gas at 1000 K and 1 bar, solid RbCl from the Materials Project, solid Rb₂MoOF₅ from Alexandria and solid Rb₃Mo₂O₄F₅ (structure by analogy). Where the energy is below zero, the defect would form until it had moved the Fermi level.", "At a charge of +1 the defect can capture an electron from the conduction-band bottom, which frees 2.57 eV. Its luminescence isn't settled, since its levels aren't, so these numbers are only for information. The atoms then move, by 4.1 amu^½ Å in mass-weighted distance, and give 1.06 eV to phonons, so the emission peaks at 1.50 eV. Of that relaxation, 0.50 eV is the correction for the cell's size, mostly for the ions' polarisation beyond it. The motion and its forces are only those within the cell. By the forces that set off that motion, the phonons' mean energy is 61 meV, and so the Huang–Rhys factor is 17. That makes the band 0.60 eV wide at half its height in the cold, and 0.66 eV at 300 K. The two states' parabolas cross 0.53 eV up, which is the classical barrier to capture without light. Any error in HSE06's gap passes into these energies.", "At a charge of −1 at least one starting structure didn't settle, or rearranged the whole cell, and is left out.", "Another form of this crystal is 1 meV per atom lower, so this one may be unstable to a distortion that this supercell can't hold."], "on_the_method": {"known_error": "Twenty donors' levels were 0.15 eV from measured ones on average, but the seven deeper than 0.1 eV were 0.4 off and the worst 1.4; formation energies were 0.5 eV off for Schottky and Frenkel pairs, nearly all in halides, and a like calculation of neutral oxygen vacancies was 0.8 eV off."}}, "run_times": {"this_property": ["Our DFT code, r²SCAN single point (18 atoms, 36 k-points): 19 s on 4 vCPUs (Intel Xeon).", "Our DFT code, HSE06 single point with band energies (18 atoms, 3×3×3 k-mesh, bands at 2 k-points): 37 s on 16 vCPUs (AMD EPYC).", "Our DFT code, r²SCAN single point with band energies (18 atoms, 72 k-points, bands at 4 k-points): 32 s on 4 vCPUs (Intel Xeon).", "Our DFT code, r²SCAN DFPT Γ-point phonons, permittivity and Born charges with their ground state (18 atoms, 36 k-points, further k-points of its own for the field's response): 31 s on 16 vCPUs (AMD EPYC).", "pydefect, finite-size charge corrections, 8 runs: 2 to 4 s each on 4 vCPUs (Intel Xeon), summing to 22 s.", "Its runs, timed or not, include those on the perfect crystal, and any on an element, but not those behind its hull of competing phases."]}}